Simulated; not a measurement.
{"formula": "C17H13BrO2Se", "space_group": "P-1", "property": "refractive index and optical absorption", "method": {"name": "r²SCAN+rVV10 by independent particles, moved to HSE06's gap, without excitons, local fields, phonons or spin–orbit coupling", "program": "dft", "known_error": "In our tests on three crystals of molecules or rare-gas atoms the refractive index was 6 to 9% too high, partly because their relaxed cells are denser than the measured ones."}, "notes": ["Local fields, which are strong in a molecule or a molecular ion, would lower the index most along its bonds, and can halve the birefringence, though they hardly changed a carbonate's.", "The onsets rest on HSE06's gap, which is too narrow in such crystals, and leave out excitons, which lower a real edge and so take back much of that error, or reverse it. In our two tests, that gap lay 0.3 and 0.4 eV above the measured edge of absorption.", "Coordinates of k are in the reciprocal axes of the conventional cell.", "The remaining notes are on the crystal's structure and ground state.", "In a crystal of molecules, the gap in r²SCAN+rVV10 was typically 35 to 45% narrower than by G₀W₀ in our tests."], "structure": {"cell": {"a": 4.88, "b": 11.208, "c": 13.772, "alpha": 108.5, "beta": 98.25, "gamma": 93.18}, "sites": [["C", "2i", -0.0017, 0.215, 0.482], ["C", "2i", 0.005, 0.8034, 0.7986], ["C", "2i", 0.042, 0.1782, 0.2997], ["C", "2i", 0.0655, 0.759, 0.609], ["C", "2i", 0.0681, 0.4507, 0.1935], ["C", "2i", 0.1166, 0.1285, 0.1202], ["C", "2i", 0.1665, 0.4703, 0.1099], ["C", "2i", 0.1732, 0.1216, 0.4882], ["C", "2i", 0.1819, 0.5254, 0.2947], ["C", "2i", 0.1992, 0.2365, 0.8333], ["C", "2i", 0.2253, 0.084, 0.3092], ["C", "2i", 0.2832, 0.0572, 0.4031], ["C", "2i", 0.2959, 0.0378, 0.131], ["C", "2i", 0.3489, 0.017, 0.2242], ["C", "2i", 0.3771, 0.5671, 0.1257], ["C", "2i", 0.3939, 0.6207, 0.3112], ["C", "2i", 0.4887, 0.6438, 0.2269], ["H", "2i", 0.0864, 0.7338, 0.4502], ["H", "2i", 0.054, 0.1513, 0.7987], ["H", "2i", 0.0698, 0.1461, 0.0468], ["H", "2i", 0.0744, 0.4099, 0.0321], ["H", "2i", 0.0859, 0.3159, 0.8687], ["H", "2i", 0.1083, 0.5101, 0.3609], ["H", "2i", 0.2159, 0.1027, 0.5609], ["H", "2i", 0.3607, 0.2241, 0.8921], ["H", "2i", 0.3861, 0.9831, 0.0656], ["H", "2i", 0.4167, 0.9836, 0.4053], ["H", "2i", 0.4418, 0.5859, 0.0596], ["H", "2i", 0.4882, 0.6789, 0.3894], ["H", "2i", 0.4846, 0.9472, 0.2349], ["O", "2i", 0.2765, 0.739, 0.9684], ["O", "2i", 0.3145, 0.2568, 0.7491], ["Se", "2i", 0.2437, 0.6822, 0.8399], ["Br", "2i", 0.3132, 0.6321, 0.6043]], "relaxed_in": "r²SCAN+rVV10", "starting_structure": "a measured one from the Crystallography Open Database"}, "values": {"refractive_index_at_long_wavelengths": 1.9, "electronic_permittivity": 3.6, "refractive_index_at_589_nm": 1.97, "refractive_index_at_589_nm_by_polarisation": {"at 33° from a": 1.8, "at 29° from b": 1.96, "at 4° from c": 2.12}, "birefringence_at_long_wavelengths": 0.272, "birefringence_at_589_nm": 0.315, "abbe_number": 17, "onset_of_direct_absorption_at_1_per_μm_eV": 3.83, "onset_above_band_gap_eV": 0.47, "onset_of_direct_absorption_at_10_per_μm_eV": 3.89, "direct_absorption_at_589_nm_per_μm": 0, "efficiency_of_an_ideal_solar_cell_0.5_μm_thick_by_direct_absorption_percent": 0.3}, "ground_state": {"method": "r²SCAN+rVV10", "program": "dft", "energy_above_hull_meV_per_atom": 270, "magnetic_order": "none"}, "notes_on_the_results": {"notes": ["Every transition is moved up by 0.85 eV, which makes the least direct gap 3.68 eV, as in HSE06. The band gap in HSE06 is 3.36 eV, and without phonons nothing is absorbed between the two.", "The transition across r²SCAN+rVV10's least direct gap, at the zone-boundary point k = (0, 0.5, −0.5), is weak: its Kane energy 2|p|²/m is 0.10 eV, as a mean over polarisations. The first transition at that point whose mean Kane energy is 1 eV or more lies 1.06 eV higher.", "Some polarisation reaches 1 per μm at 3.71 eV, and at 3.87 eV all of them do, a spread of 0.16 eV. The first polarisation lies at 37° from c and the last at 41° from a, 87° apart.", "Up to 11 eV, the mean ε₂, smoothed by 0.1 eV, has 5 peaks, of which the lowest in energy and the most prominent are 2.2 at 4.0 eV, 5.9 at 5.0 eV, 2.6 at 7.3 eV and 2.2 at 8.1 eV."]}, "run_times": {"this_property": ["HSE06 single point with band energies (68 atoms, 16 k-points, bands at 5 k-points): 76 s on 32 vCPUs (Intel Xeon).", "r²SCAN+rVV10 single point with independent-particle optics (68 atoms, 32 k-points, 284 bands, k·p interpolation between the k-points): 86 s on 16 vCPUs (AMD EPYC).", "r²SCAN+rVV10 single point with independent-particle optics (68 atoms, 32 k-points, 1 k-point for the optics, 96 empty bands): 29 s on 16 vCPUs (AMD EPYC).", "Together these used 71 vCPU-minutes."]}}